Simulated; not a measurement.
{"material": "amorphous Ge₃₄Ti₃₄Ta₃₂ oxide", "family": "optical oxide films and glasses", "design": {"base": "Ta", "second": "Ge", "second_percent": 34, "third": "Ti", "third_percent": 34, "fourth": null, "fourth_percent": 0}, "nominal_atomic_percent": {"Ge": 10.76, "O": 68.35, "Ta": 10.13, "Ti": 10.76}, "method": "One cell of this glass, which learned potentials quenched from the melt and DFT then relaxed. One cell's values scatter about the glass's. Springs kept the hot anions from pairing. So fast a quench leaves more disorder than a real glass has, and the composition may really crystallise or unmix. VASP then calculated the cells in r²SCAN+rVV10 at one k-point, without spin. A cell counts as relaxed if no force is over 0.15 eV/Å. A learned potential proposes how the ions follow a strain or a field, and directions in which it slides are pinned. That can leave one cell's modulus a fifth too high. The moduli are Voigt's averages, an upper bound. Neighbours are counted within 1.32 times the cation's usual distance to its three nearest anions, and their means are over the cations. The mean bond length averages each kind of bond's median. The formation energy is from the elements' crystals and molecules, whose runs had their own cutoff and k-meshes, with no correction. The electrons' responses are plain r²SCAN's. The spectrum is of independent electrons on a finer mesh, with the empty bands raised by HSE06's shift. Tauc's line is fitted where α is 30,000 to 200,000 per cm, and no gap is given where it ends well below the cells' lowest transitions. The index is at 633 nm, from ε∞ in a finite field, with that spectrum's dispersion.", "check_against_measurements": {"summary": "Against measurements on dense films and bulk glasses of oxides and oxynitrides, this method's mean error, and its root-mean-square error in a change, were: density 1% low and 5% (45 cases); Young's modulus 18% low and 21% (29 cases); index 1% high and 3% (34 cases); dielectric constant κ 3% low and 37% (76 cases); Tauc gap 13% low and 23% (31 cases, and 1 with no value). Over amorphous materials of all sorts, they were 1% high and 2% for 50 bond lengths, and 1% high and 13% for 53 coordination numbers. No formation energy or thermal conductivity was compared.", "properties": {"density": {"bar": "met", "least_change_taken_as_resolved": "12%"}, "Young's modulus": {"bar": "missed, with an error in a change of 21% (23% among films), against a bar of 11% and 64% for predicting no change", "least_change_taken_as_resolved": "26%"}, "refractive index": {"bar": "missed, with an error in a change of 4.1% among films, against a bar of 3.5% and 19% for predicting no change", "least_change_taken_as_resolved": "7%"}, "dielectric constant κ": {"bar": "missed, with an error in a change of 37% (45% among films), against a bar of 15% and 90% for predicting no change", "least_change_taken_as_resolved": "57%"}, "Tauc gap": {"bar": "missed, with an error in a change of 23%, against a bar of 9% and 39% for predicting no change", "least_change_taken_as_resolved": "26%"}, "mean bond length": {"bar": "missed, with an error in a change of 2.7% among films, against a bar of 2% and 22% for predicting no change", "least_change_taken_as_resolved": "4%"}, "mean coordination number": {"bar": "missed, with an error in a change of 13% (15% among films), against a bar of 10% and 69% for predicting no change", "least_change_taken_as_resolved": "17%"}}}, "atoms_in_the_cell": {"Ge": 11, "O": 69, "Ta": 10, "Ti": 11}, "density_g_per_cm3": 5.234, "youngs_modulus_gpa": 87.118, "mean_coordination": 5.0, "mean_bond_length_angstrom": 1.879, "formation_energy_ev_per_atom": -2.662, "static_dielectric_constant": 13.311, "refractive_index": 2.038, "tauc_gap_ev": 4.5, "bulk_modulus_gpa": 69.052, "shear_modulus_gpa": 33.774, "electronic_dielectric_constant": 3.984, "hse06_gap_between_levels_at_gamma_ev": 4.452, "failures": [], "structure_from_the_learned_potential": {"cubic_cell_side_angstrom": 11.051, "positions_angstrom": {"Ge": [[7.24, 5.962, 4.056], [9.214, 8.006, 2.736], [3.41, 8.711, 2.762], [3.542, 2.795, 5.264], [10.867, 4.872, 0.956], [4.511, 4.822, 3.26], [10.058, 7.433, 10.854], [3.785, 10.572, 8.565], [1.857, 0.691, 6.403], [7.804, 10.542, 3.71], [7.591, 5.711, 7.098]], "O": [[8.944, 10.02, 7.842], [1.532, 10.083, 5.858], [10.736, 8.532, 6.375], [7.889, 10.834, 10.328], [6.056, 1.798, 10.334], [10.138, 8.882, 9.969], [5.339, 10.972, 7.929], [2.958, 5.569, 3.5], [5.812, 10.172, 0.941], [0.525, 1.801, 6.644], [0.064, 10.065, 3.126], [7.808, 5.063, 5.474], [9.419, 2.681, 6.971], [3.899, 10.486, 10.314], [0.078, 6.057, 10.732], [7.136, 4.504, 2.766], [10.271, 0.356, 0.673], [8.318, 2.191, 0.269], [10.345, 7.92, 1.448], [4.895, 8.414, 3.546], [0.469, 5.381, 2.475], [1.438, 10.258, 0.009], [7.411, 4.302, 8.137], [6.074, 6.489, 7.512], [0.513, 3.451, 0.258], [4.413, 7.389, 9.695], [4.601, 4.591, 1.533], [1.516, 1.212, 1.763], [6.188, 7.081, 0.814], [6.332, 9.056, 9.532], [8.087, 9.289, 2.508], [8.169, 6.585, 2.613], [2.73, 0.753, 7.944], [6.753, 4.283, 10.839], [3.342, 10.464, 2.438], [6.941, 9.258, 6.804], [0.954, 6.385, 5.561], [3.266, 5.827, 7.592], [2.038, 3.672, 5.047], [3.058, 1.134, 5.197], [7.339, 7.666, 4.862], [6.247, 10.499, 4.445], [6.278, 2.302, 1.697], [5.492, 5.943, 4.136], [7.969, 0.716, 2.405], [4.61, 3.214, 3.968], [0.644, 10.276, 8.435], [3.729, 1.862, 0.607], [10.024, 2.39, 2.108], [10.136, 7.798, 4.166], [1.662, 3.404, 8.45], [8.37, 2.513, 4.175], [10.74, 4.784, 7.619], [10.609, 4.182, 4.676], [4.495, 8.231, 6.17], [10.981, 1.272, 4.258], [4.149, 3.232, 6.84], [8.889, 6.921, 7.239], [1.994, 8.24, 3.654], [4.241, 3.902, 9.747], [9.105, 4.533, 1.22], [8.477, 6.648, 10.71], [7.541, 1.375, 8.348], [9.493, 3.291, 9.531], [3.107, 8.981, 8.079], [3.627, 8.24, 1.088], [8.935, 10.292, 5.036], [10.96, 1.364, 9.536], [0.826, 7.292, 8.263]], "Ta": [[9.978, 2.544, 5.2], [1.239, 5.159, 4.206], [8.104, 2.904, 2.305], [4.392, 7.264, 7.794], [7.628, 2.912, 9.378], [4.992, 3.226, 0.292], [2.845, 0.182, 0.842], [7.123, 10.423, 8.457], [5.231, 8.429, 0.014], [6.937, 0.568, 0.636]], "Ti": [[7.507, 5.703, 0.813], [10.835, 6.461, 7.077], [8.775, 8.98, 6.397], [10.9, 2.951, 8.143], [11.003, 0.775, 2.473], [3.264, 4.043, 8.202], [5.843, 8.767, 5.059], [0.523, 8.994, 4.442], [10.953, 10.526, 10.167], [1.186, 8.957, 7.519], [10.246, 2.193, 11.05]]}}, "structure_relaxed_by_dft": {"cubic_cell_side_angstrom": 11.038, "positions_angstrom": {"Ge": [[7.24, 5.94, 4.055], [9.18, 8.005, 2.71], [3.396, 8.796, 2.863], [3.58, 2.796, 5.289], [10.835, 4.861, 0.974], [4.515, 4.814, 3.273], [10.026, 7.431, 10.829], [3.794, 10.576, 8.488], [1.839, 0.682, 6.338], [7.783, 10.544, 3.698], [7.575, 5.723, 7.102]], "O": [[8.947, 10.034, 7.805], [1.511, 10.06, 5.802], [10.707, 8.532, 6.349], [7.867, 10.795, 10.319], [6.073, 1.796, 10.314], [10.11, 8.885, 9.946], [5.368, 10.971, 7.882], [2.955, 5.567, 3.471], [5.728, 10.239, 0.973], [0.496, 1.776, 6.613], [0.019, 10.025, 3.117], [7.826, 5.065, 5.485], [9.411, 2.681, 6.959], [3.961, 10.386, 10.222], [0.031, 6.032, 10.711], [7.122, 4.495, 2.797], [10.286, 0.339, 0.651], [8.331, 2.18, 0.261], [10.332, 7.916, 1.437], [4.919, 8.341, 3.483], [0.436, 5.363, 2.504], [1.488, 10.23, 10.986], [7.421, 4.321, 8.148], [6.056, 6.488, 7.553], [0.53, 3.447, 0.273], [4.293, 7.421, 9.685], [4.59, 4.548, 1.546], [1.582, 1.099, 1.669], [6.049, 7.095, 0.786], [6.333, 9.041, 9.538], [8.048, 9.292, 2.483], [8.095, 6.605, 2.571], [2.716, 0.755, 7.888], [6.721, 4.267, 10.837], [3.266, 10.554, 2.722], [6.935, 9.225, 6.803], [0.948, 6.416, 5.569], [3.248, 5.797, 7.572], [2.096, 3.731, 5.131], [3.066, 1.145, 5.169], [7.343, 7.653, 4.857], [6.222, 10.471, 4.44], [6.305, 2.317, 1.692], [5.488, 5.923, 4.181], [7.969, 0.722, 2.393], [4.637, 3.204, 3.979], [0.631, 10.271, 8.374], [3.828, 1.681, 0.659], [10.05, 2.356, 2.086], [10.069, 7.759, 4.164], [1.661, 3.371, 8.395], [8.413, 2.48, 4.156], [10.711, 4.794, 7.635], [10.638, 4.151, 4.717], [4.477, 8.171, 6.112], [0.078, 1.296, 4.219], [4.207, 3.197, 6.874], [8.867, 6.943, 7.243], [1.972, 8.189, 3.675], [4.183, 3.831, 9.774], [9.068, 4.517, 1.24], [8.412, 6.672, 10.739], [7.573, 1.381, 8.359], [9.502, 3.321, 9.543], [3.109, 8.985, 7.988], [3.502, 8.703, 1.068], [8.926, 10.301, 5.017], [10.945, 1.363, 9.502], [0.798, 7.303, 8.259]], "Ta": [[10.027, 2.494, 5.193], [1.254, 5.169, 4.228], [8.13, 2.914, 2.298], [4.353, 7.25, 7.775], [7.631, 2.936, 9.401], [4.96, 3.153, 0.318], [2.971, 10.999, 0.903], [7.152, 10.448, 8.444], [5.168, 8.504, 10.979], [6.935, 0.575, 0.649]], "Ti": [[7.402, 5.734, 0.819], [10.805, 6.457, 7.071], [8.75, 8.965, 6.369], [10.866, 2.948, 8.134], [0.035, 0.743, 2.443], [3.268, 4.01, 8.198], [5.836, 8.726, 5.035], [0.482, 8.951, 4.439], [10.984, 10.518, 10.137], [1.186, 8.946, 7.481], [10.26, 2.183, 0.002]]}}, "run_times": ["melt and quench on the learned potential PET-MAD-S 1.6 (with VASP's single points, to correct its pressure), 6 runs (98 to 101 atoms): 8,065 to 34,703 s each on 4 vCPUs (AMD EPYC, Intel Xeon).", "r²SCAN+rVV10 relaxation in VASP, 6 runs (98 to 101 atoms): 588 to 3,492 s each on 16 vCPUs (AMD EPYC, Intel Xeon).", "r²SCAN response to a field in VASP, 4 runs (101 atoms): 2,905 to 4,115 s each on 16 vCPUs (AMD EPYC).", "r²SCAN+rVV10 force constants in VASP, 4 runs (101 atoms): 1,153 to 1,475 s each on 16 vCPUs (AMD EPYC, Intel Xeon).", "r²SCAN+rVV10 elastic constants in VASP, 5 runs (98 to 101 atoms): 2,024 to 2,938 s each on 16 vCPUs (AMD EPYC, Intel Xeon).", "HSE06 levels in VASP, 4 runs (101 atoms): 378 to 484 s each on 16 vCPUs (AMD EPYC, Intel Xeon).", "r²SCAN optical spectrum in VASP, 4 runs (101 atoms): 697 to 969 s each on 16 vCPUs (AMD EPYC, Intel Xeon).", "r²SCAN response to a field in VASP (again, by damped steps, as the Born charges had missed their sum rule), 2 runs (101 atoms): 2,538 to 3,798 s each on 16 vCPUs (AMD EPYC, Intel Xeon).", "r²SCAN+rVV10 elastic constants in VASP, with no result: 1,837 s on 16 vCPUs (Intel Xeon)."]}